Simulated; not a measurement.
{"formula": "AsHSe2", "space_group": "P-1", "property": "relaxed structure and formation energy", "method": {"name": "r²SCAN+rVV10", "program": "dft", "known_error": "On molecular and organic crystals with hydrogen in our tests, none with a Hubbard U, it put 14 formation energies 0.1 eV per atom below their measured enthalpies, and made volumes 5% too small, on average. Its competing phases and elements may have used any of our builds. Put on one zero, their energies agreed within 0.13 meV per atom in nine of ten, but about one magnetic run in fifty ended in another state."}, "notes": ["The hull is built from a list of measured and predicted phases of these elements, in the same method. Most of those were relaxed by a learned potential and then loosely by DFT, which in a few left the potential's cell as it was.", "The formation energy leaves out zero-point energy, which matters with so much hydrogen.", "A label such as Se1 counts that element's sites, in the structure's order.", "Our list of phases has no other structure of this formula, so none was compared."], "caution": "Some of these results are doubtful; see the notes after them.", "values": {"formation_energy_eV_per_atom": -0.049, "energy_above_hull_meV_per_atom": 41, "cohesive_energy_eV_per_atom": 2.75, "band_gap_eV": 0.25, "gap_is_direct": false, "least_direct_gap_eV": 0.34, "density_g_per_cm3": 4.38, "volume_Å3_per_atom": 22.15, "magnetic_order": "none", "dimensions_of_bonding": 1, "is_polar": false, "nearest_neighbours_Å": {"H–Se": 1.47, "As–Se": 2.4}, "neighbours": {"As": "3 Se (1 at 2.40, 1 at 2.43 and 1 at 2.53 Å) [AsSe₃ trigonal pyramid]", "H": "1 Se at 1.47 Å, facing 1 Se at 2.79 Å (Se–H···Se 118°)", "Se1": "1 H at 1.47 Å and 1 As at 2.40 Å", "Se2": "2 As at 2.43 and 2.53 Å (97° apart)"}, "lowest_mixture_of_other_formulas": [{"formula": "As2Se3", "space_group": "P2_1/c", "share_of_atoms": 0.625, "formation_energy_eV_per_atom": -0.137, "structure_is_from": "the Materials Project"}, {"formula": "H2Se", "space_group": "Pbcm", "share_of_atoms": 0.375, "formation_energy_eV_per_atom": -0.012, "structure_is_by_analogy": true}], "energy_above_that_mixture_meV_per_atom": 41}, "structure": {"cell": {"a": 3.721, "b": 4.066, "c": 11.758, "alpha": 93.45, "beta": 93.8, "gamma": 90.35}, "sites": [["As", "2i", 0.2306, 0.3542, 0.3273], ["H", "2i", 0.0722, 0.8775, 0.8885], ["Se", "2i", 0.2291, 0.3618, 0.1237], ["Se", "2i", 0.2748, 0.2566, 0.6276]], "relaxed_in": "r²SCAN+rVV10", "before_relaxation": {"source": "a calculated one from the Alexandria database", "space_group": "P-1", "cell": {"a": 3.756, "b": 4.196, "c": 12.55, "alpha": 91.33, "beta": 96.7, "gamma": 90.41}, "sites": [["As", "2i", 0.1957, 0.377, 0.3299], ["H", "2i", 0.1302, 0.8364, 0.8752], ["Se", "2i", 0.1718, 0.3985, 0.1361], ["Se", "2i", 0.3001, 0.2467, 0.626]]}}, "notes_on_the_results": {"notes": ["DFT reaches this structure both by itself and after a learned potential has taken the relaxation's first steps. No distortion of lower symmetry was looked for, except any that an order of spins or orbitals brings, so the crystal may be unstable against one.", "With a gap as narrow as this crystal's, r²SCAN+rVV10 can put the wrong valley lowest, as it does in Ge.", "Through its 3 Se, As shares corners with 2 As (As–Se–As 97°).", "The strongest bonds, judged by their lengths, form chains, and the shortest contact between those is H–H at 2.83 Å. Between atoms other than H it is As–Se at 3.15 Å.", "The formation energy is relative to grey As, H₂ molecules and trigonal Se.", "No moments survive from a start with parallel spins.", "The band gap is indirect, from a point near k = (0.02, 0.5, −0.41) to a point near k = (0, −0.46, 0.02). At their nearest, the two edges' k-points lie 0.22 Å⁻¹ apart. The least direct gap lies at a point near k = (0, 0.47, −0.23). Here k is in the reciprocal axes of the conventional cell.", "In r²SCAN+rVV10, a gap as narrow as this crystal's is often half the real one, or less."]}, "run_times": {"relaxation_and_ground_state": ["The learned potential PET-MAD, first guess at the structure, which DFT may not use (8 atoms): 8 s on 4 vCPUs (AMD EPYC).", "r²SCAN+rVV10 single point, 2 runs (8 atoms, spin-polarised): 17 s (48 k-points) and 18 s (60 k-points) on 4 vCPUs (Intel Xeon).", "r²SCAN+rVV10 relaxation, 5 runs (8 atoms): from 10 s (48 k-points, 7 steps) to 39 s (100 k-points, 14 steps) on 16 vCPUs (Intel Xeon), summing to 1.8 min.", "r²SCAN+rVV10 single point with band energies, 4 runs (8 atoms, 120 k-points): from 7 s (bands at 30 k-points) to 31 s (bands at 380 k-points) on 16 vCPUs (Intel Xeon), summing to 54 s.", "Together these used 46 vCPU-minutes."]}}